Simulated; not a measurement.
{"molecule": "Ir(PF3)4", "what": "The cross section and rate for the ionisation of tetrakis(trifluorophosphine)iridium by electrons, with its polarisability, in the gas", "formula": "F12IrP4", "ligands": {"PF3": "trifluorophosphine"}, "about": "Each species is calculated as one molecule in vacuum, in its lowest form found. Molecules are chosen to fill series, and some have never been made.", "series": ["The ions of M(PF3)4, in the gas", "The ions of Ir(PF3)ₙ, in the gas"], "method": {"structure": "The lowest form found of the neutral, a doublet, from starts that the learned potential OrbMol-v2 proposed. It was relaxed in ωB97X-D3(BJ), in PySCF.", "cross_section": "The binary-encounter-Bethe (BEB) model of Kim and Rudd (Phys. Rev. A 50, 3954), a formula with no fitted constant, on the binding and kinetic energies of Hartree–Fock orbitals from PySCF 2.15.1. Those are in def2-TZVP. The level with the largest share (98%) of the orbital that ωB97X-D3(BJ)'s ion lacks is moved to ωB97M-V's vertical ionisation energy, as is any that lies above that, and the others keep Hartree–Fock's energies, which are often too deep. The rates depend strongly on those levels, so they're rougher than the peak. It's the total over all the ions that a collision gives, but leaves out excitation followed by autoionisation. Orbitals of like energies are listed together. Atoms beyond Ne have that basis uncontracted, and SBKJC core potentials, after Huo and Kim (Chem. Phys. Lett. 319, 576). Ionisation from those cores is left out.", "on_G₀W₀'s_levels": "The same sum, on ωB97X-D3(BJ)'s orbitals in that basis, with their binding energies from PySCF's G₀W₀ (density-fitted, by analytic continuation), and with no level moved. Each estimates a band of the photoelectron spectrum, without spin–orbit coupling, though beyond about 20 eV a real band often breaks up into satellites. Levels that DFT puts deeper than 40 eV only keep DFT's energies, and are marked so. A level's make-up is Löwdin's, in the free atoms' orbitals. Each spin has levels of its own, which only roughly stand for the ion's multiplets.", "dipole_and_polarisability": "ωB97M-V without its VV10 term, in PySCF, with all electrons in x2c-TZVPPall and diffuse functions. The polarisability is the electronic part alone, from the dipole in small static fields."}, "checks_against_measurements": ["On 1 measured peak cross section of a transition metal's compound, BEB on Hartree–Fock's levels is off by 0.30 Å² (2.0%), but that is too few to judge. BEB on G₀W₀'s levels is off by 9.7%.", "The rates, and the cross sections away from the peak, aren't checked.", "On 23 measured first photoelectron bands of transition metals' compounds (mostly closed shells), G₀W₀ is off by a mean of 0.25 eV (2.6%) and at most 0.7 eV, which passes the limit of 5% that was set beforehand. Their deeper levels aren't checked.", "On 16 measured polarisabilities (of hydrides, halides, three metallocenes and OsO4), ωB97M-V is off by a mean of 0.31 Å³ (3.6%), which passes the limit of 6% that was set beforehand, as do its trends. It had no case like this one, so this counts as unchecked."], "vertical_ionisation_energy_eV": {"ωB97M-V": 8.11, "PBE0-D3(BJ)": 8.11, "r²SCAN-D4": 8.04, "B2GP-PLYP-D3(BJ)": 8.18}, "Hartree–Fock_orbitals_[binding_eV,kinetic_eV,electrons]": [[8.6, 38.2, 1, "moved to the ionisation energy"], [10.7, 48.1, 2], [11.0, 46.1, 2], [11.8, 52.2, 1], [12.2, 49.7, 1], [13.6, 51.9, 2], [15.6, 51.3, 4], [16.2, 50.2, 1], [17.0, 53.5, 1], [17.6, 54.5, 1], [18.0, 57.0, 1], [18.9, 90.5, 13], [19.2, 88.0, 11], [20.4, 81.7, 16], [21.6, 68.6, 6], [22.2, 73.8, 17], [22.4, 59.0, 1], [25.8, 62.6, 7], [26.2, 56.1, 1], [45.2, 104.7, 16], [46.7, 92.5, 8], [67.8, 59.8, 6], [115.2, 45.7, 2], [717.4, 1013.4, 24]], "BEB_cross_section_Å²": {"10 eV": 0.187, "12 eV": 0.579, "15 eV": 1.59, "20 eV": 3.7, "30 eV": 10.6, "50 eV": 18.7, "70 eV": 22.1, "100 eV": 23.7, "200 eV": 21.7, "500 eV": 14.3, "1000 eV": 9.08}, "its_peak": {"eV": 110, "Å²": 23.8}, "BEB_rate_coefficient_for_Maxwellian_electrons_m³_per_s": {"kT = 2 eV": {"value": 3.3e-16, "with_the_methods'_highest_and_lowest_ionisation_energies": [3.2e-16, 3.4e-16]}, "kT = 3 eV": {"value": 2.4e-15, "with_the_methods'_highest_and_lowest_ionisation_energies": [2.4e-15, 2.5e-15]}, "kT = 5 eV": {"value": 1.7e-14, "with_the_methods'_highest_and_lowest_ionisation_energies": [1.7e-14, 1.7e-14]}, "kT = 10 eV": {"value": 1.1e-13, "with_the_methods'_highest_and_lowest_ionisation_energies": [1.1e-13, 1.1e-13]}}, "on_G₀W₀'s_levels": {"G₀W₀_levels_[binding_eV,kinetic_eV,electrons,make-up]": [[7.9, 43.9, 1, "35% P 3p, 20% Ir 5d"], [9.5, 51.0, 2, "48% Ir 5d, 20% P 3p"], [9.8, 50.5, 2, "46% Ir 5d, 20% P 3p"], [10.1, 52.4, 1, "80% Ir 5d"], [10.4, 51.6, 1, "81% Ir 5d"], [11.8, 55.3, 2, "80% Ir 5d"], [13.6, 58.5, 3, "35% F 2p, 33% Ir 5d"], [13.8, 59.0, 1, "36% F 2p, 34% Ir 5d"], [14.7, 61.2, 1, "41% F 2p, 39% Ir 5d"], [15.0, 64.1, 1, "45% F 2p, 41% Ir 5d"], [15.7, 69.5, 1, "70% F 2p"], [15.8, 80.9, 2, "84% F 2p"], [16.1, 92.7, 7, "99% F 2p"], [16.5, 88.9, 14, "96% F 2p"], [16.7, 85.3, 2, "93% F 2p"], [17.7, 81.8, 16, "98% F 2p"], [18.9, 63.2, 6, "72% F 2p"], [19.6, 54.6, 2, "60% F 2p, 26% P 3p"], [19.7, 75.1, 16, "82% F 2p"], [22.8, 63.3, 6, "57% F 2p, 24% P 3s"], [23.0, 54.5, 2, "46% F 2p, 28% P 3s"], [38.5, 105.3, 16, "88% F 2s"], [40.1, 89.9, 8, "75% F 2s"], [60.7, 60.4, 6, "98% Ir 5p", "DFT's"], [103.9, 46.7, 2, "96% Ir 5s", "DFT's"], [675.4, 1012.8, 24, "100% F 1s", "DFT's"]], "BEB_cross_section_Å²": {"8 eV": 0.00957, "10 eV": 0.273, "12 eV": 1.07, "15 eV": 2.48, "20 eV": 6.25, "30 eV": 15.1, "50 eV": 24.3, "70 eV": 28.0, "100 eV": 29.3, "200 eV": 26.1, "500 eV": 16.9, "1000 eV": 10.7}, "its_peak": {"eV": 102, "Å²": 29.3}, "BEB_rate_coefficient_for_Maxwellian_electrons_m³_per_s": {"kT = 2 eV": 5.5e-16, "kT = 3 eV": 4e-15, "kT = 5 eV": 2.6e-14, "kT = 10 eV": 1.5e-13}, "agreement": "Its first level, at 7.89 eV, is 3% below ωB97M-V's vertical ionisation energy. Its peak is 23% above that on Hartree–Fock's levels, and its rate at kT = 3 eV is 63% above theirs."}, "in_ωB97M-V": {"dipole_moment_D": 0.02, "mean_polarisability_Å³": 20.0}, "atoms_in_ωB97X-D3(BJ)_Å": "Ir 0.000 0.000 0.000; F -0.126 1.347 -2.941; P 0.193 0.016 -2.192; F 1.554 -0.296 -2.888; F -0.704 -0.947 -3.028; F 1.349 -2.920 0.353; P -0.025 -2.182 0.311; F -0.636 -2.764 1.623; F -0.741 -3.125 -0.705; F -1.885 2.065 1.671; P -1.627 0.556 1.375; F -1.658 0.034 2.845; F -3.080 0.145 0.979; F 2.634 1.855 -0.483; P 1.391 1.651 0.438; F 0.894 3.130 0.468; F 2.121 1.647 1.817", "run_times": ["ωB97X-D3(BJ) relaxations of a neutral species, with its vibrations, and its single points in four functionals and with spin–orbit coupling, and its ions at that structure, its Hartree–Fock orbitals and its dipole in small fields, in PySCF (17 atoms): 3,162 s on 32 vCPUs (AMD EPYC).", "ωB97X-D3(BJ) single points of a neutral and its cation, with the neutral's Hartree–Fock orbitals and G0W0 levels, in PySCF (17 atoms): 1,487 s on 32 vCPUs (AMD EPYC)."]}